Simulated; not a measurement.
{"formula": "SrNi6Sn6", "space_group": "Immm", "property": "orbital make-up of the electronic states", "method": {"name": "r²SCAN, with Löwdin's projections of the states", "program": "our DFT code", "known_error": "In our tests on 61 crystals, our DFT code and VASP agreed within 0.05 eV on a centre and 1 point on a share nine times in ten, but another choice of orbitals often changes a share by 10 to 60% of itself, and typically moves a centre by 0.1 eV, or by 0.3 for an early metal's d and 0.7 for a metal's p."}, "notes": ["Our DFT code projects the states on free atoms' orbitals, made orthogonal by Löwdin's method, and our own script averages over energy, so counts and shares are approximate.", "A shell's centre is the mean energy of the middle 80% of its filled states, over all its element's atoms, and its marks are the means around their 10% and 90% points. Its count includes its share of the bonds, so a formally empty shell has one too.", "Energies are from the Fermi level, and states are counted down to −12 eV, or −17 for Sn 5s and Sn 5p. A shell may have gaps between its marks, so its centre is a mean and needn't be a level. Weight in a distant band can pull a mark far out, and the centre too.", "Densities of states are of both spins, and are converged to about 5%, except beside narrow peaks and in dips. Those at the Fermi level are averaged over about 0.1 eV, so beside a steep edge they take in its tail.", "The rest of the states lies in shells that aren't named, such as most elements' outer s, or in no orbital, as between the atoms. Most metals' empty p shells aren't projected on, so their neighbours' counts and shares take in part of that weight.", "The empty d shell of Sr is projected on for the shares, and not for the counts.", "The d shell of Sr is wide enough to take in part of the neighbours' states, so its weight at the Fermi level can be too high.", "These states are calculated without spin–orbit coupling, which would split Sn 5p."], "structure": {"cell": {"a": 5.427, "b": 8.68, "c": 9.361}, "sites": [["Sr", "2a", 0, 0, 0], ["Ni", "4h", 0, 0.2497, 0.5], ["Ni", "8k", 0.25, 0.25, 0.25], ["Sn", "4g", 0, 0.3388, 0], ["Sn", "4i", 0, 0, 0.3386], ["Sn", "4j", 0.5, 0, 0.1733]], "relaxed_in": "r²SCAN", "starting_structure": "a calculated one from the Alexandria database"}, "values": {"filled_shells": {"Ni 3d": {"electrons_per_atom": 9.0, "centre_eV": -1.81, "lower_mark_eV": -3.2, "upper_mark_eV": -0.8}, "Sn 5s": {"electrons_per_atom": 1.5, "centre_eV": -7.79, "lower_mark_eV": -10.7, "upper_mark_eV": -3.4}, "Sn 5p": {"electrons_per_atom": 2.9, "centre_eV": -3.69, "lower_mark_eV": -7.9, "upper_mark_eV": -1.0}}, "states_at_the_fermi_level_per_eV_per_atom": 0.59, "mean_states_per_eV_per_atom_in_ranges_from_the_fermi_level": {"−1.5 to 0 eV": 1.25, "−0.3 to 0 eV": 0.67, "0 to 0.3 eV": 0.45, "0 to 1.5 eV": 0.35}, "shares_at_the_fermi_level_percent": {"Ni 3d": 58, "Sn 5p": 25, "Sr 4d": 7, "Sn 5s": 5, "the rest": 3}, "states_at_the_fermi_level_per_eV_per_atom_of_its_element": {"Sr 4d": 0.57, "Ni 3d": 0.75, "Sn 5s": 0.07, "Sn 5p": 0.32}}, "ground_state": {"method": "r²SCAN", "program": "our DFT code", "energy_above_hull_meV_per_atom": 128, "magnetic_order": "none"}, "notes_on_the_results": {"notes": ["Within 1.5 eV of the Fermi level the density of states, per eV and atom and averaged over about 0.1 eV, is highest (2.98) at −1.25 eV. It stays above half of that from −1.73 to −0.98 eV, which reaches beyond those 1.5 eV. Within 1.5 eV of the Fermi level it is lowest (0.30) at +0.90 eV."]}, "run_times": {"this_property": ["Our DFT code, r²SCAN single point with density of states, 2 runs (13 atoms, 8×8×8 k-mesh, 14×14×14 k-mesh for the density of states): 64 to 86 s each on 16 vCPUs (Intel Xeon).", "Of these, the runs added for the analysis of the shells (methods run: r²SCAN) used 17 vCPU-minutes.", "Of these, the runs added for the analysis of the Fermi level (methods run: r²SCAN) used 23 vCPU-minutes.", "A calculation may also rest on runs that weren't added for it."]}}